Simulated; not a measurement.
{"material": "AlN with Mg on 12.5% of the cation sites and Hf on 12.5% of the cation sites, stress-free", "series": ["AlN with 6 Mg on cation sites and 6 X on cation sites, in a cell of 48 formula units, stress-free: the element X changes", "AlN with n Mg on cation sites and n Hf on cation sites, in a cell of 48 formula units, stress-free: the number n changes", "AlN with 6 X on cation sites and 6 Hf on cation sites, in a cell of 48 formula units, stress-free: the element X changes", "AlN with 6 Mg on cation sites and 6 Hf on cation sites, in a cell of 48 formula units, stress-free: the dopants' arrangement changes"], "method": "Plane-wave PAW DFT in our DFT code, with static nuclei, in a neutral periodic cell of 48 formula units, Al36Mg6Hf6N48. Structures were searched with the learned potential PET-MAD, which also proposed the steps, and relaxed on r²SCAN+rVV10's forces at the k-point (¼, ¼, ¼). Values in r²SCAN, PBEsol and LDA are each relaxed again in that functional, on its own lattice, and HSE06's are single points on the r²SCAN+rVV10 structures. Energies, gaps and charges are taken on four k-points that include Γ, after a search for lower electronic states, which also tries spin in the main method, and in the others if the gap is narrow. A gap is between the last filled and the first empty level there, a defect's included. The smooth cutoff is centred at 570 eV, or 510 eV in HSE06. The cell's size and c/a are free, and it keeps its hexagonal or cubic shape. The cations are in one fixed quasi-random arrangement. Coordinations are Hoppe's effective ones, with their weighted bond lengths. The layered structure is the wurtzite's own cell, relaxed with each column's mean buckling held at zero, so it needn't be a minimum. Rock salt and zinc blende have a quasi-random arrangement of their own. Two cells' levels are lined up by the mean electrostatic potential at their N atoms. There is no vibrational, surface or interface energy.", "known_errors": ["The checks against measurements give mean differences, for r²SCAN+rVV10 unless another method is named. Our marks were set beforehand. A value's is in brackets, and changes between compositions or stresses have to be within 50% of their size, with 80% going the right way.", "The lattice constant a, against AlScN and GaScN films: 0.8% off on 13 values (mark 1%); the changes are 31% off; 9 of 9 go the right way. This met our marks.", "The ratio c/a, against AlScN, AlBN, GaScN and ZnMgO films: 0.9% off on 20 values (mark 1.5%); the changes are 33% off; 12 of 12 go the right way. This met our marks.", "The HSE06 gap, against AlScN, AlBN, AlYN and ZnMgO films: 12% off on 13 values (mark 10%); the changes are 39% off; 7 of 8 go the right way. This missed our marks.", "The dopant's share past which rock salt is lower than wurtzite, against where it first appears in films: 33% off on 4 values (mark 25%). This missed our marks. It's 49% against 35 to 40% in AlScN, 37% against 58% in ZnMgO, and 19% against 30% in AlCrN.", "Other dopants weren't checked, nor the effects of vacancies or strain.", "VASP's r²SCAN+rVV10 differs by 1% on 7 energies (of 339 meV per formula unit on average).", "In undoped crystals, on 33 energies (of 350 meV per formula unit on average), the differences from the RPA are 3% for r²SCAN+rVV10, 5% for r²SCAN, 9% for PBEsol, 6% for LDA and 4% for HSE06.", "A doped cell's stress-free phases are searched twice, the second time harder. So a lower form may remain.", "Another quasi-random arrangement of the dopants changed 36 energies between phases by 5% on average, and 27 meV per formula unit at most."], "energy_over_the_wurtzite_phase_meV_per_formula_unit": {"layered hexagonal (held flat)": {"r²SCAN+rVV10": 110.6, "r²SCAN": 120.8, "PBEsol": 81.0, "LDA": 74.6, "HSE06": 110.0, "methods_agree_on_the_sign": "yes"}, "rock salt": {"r²SCAN+rVV10": 153.7, "r²SCAN": 197.7, "PBEsol": 77.6, "LDA": 60.6, "HSE06": 155.0, "methods_agree_on_the_sign": "yes"}, "zinc blende": {"r²SCAN+rVV10": 52.2, "r²SCAN": 51.7, "PBEsol": 47.8, "LDA": 49.1, "HSE06": 57.5, "methods_agree_on_the_sign": "yes"}}, "lowest_of_these": {"r²SCAN+rVV10": "wurtzite", "r²SCAN": "wurtzite", "PBEsol": "wurtzite", "LDA": "wurtzite", "HSE06": "wurtzite"}, "changes": {"from": "AlN, stress-free", "the layered hexagonal (held flat) phase's energy over the wurtzite phase's, in meV per formula unit": {"r²SCAN+rVV10": -106.8, "r²SCAN": -106.6, "PBEsol": -103.7, "LDA": -106.6, "HSE06": -105.9, "methods_agree_on_the_sign": "yes"}, "the rock salt phase's energy over the wurtzite phase's, in meV per formula unit": {"r²SCAN+rVV10": -147.2, "r²SCAN": -144.5, "PBEsol": -131.1, "LDA": -133.4, "HSE06": -135.4, "methods_agree_on_the_sign": "yes"}, "the zinc blende phase's energy over the wurtzite phase's, in meV per formula unit": {"r²SCAN+rVV10": 4.3, "r²SCAN": 3.4, "PBEsol": 3.3, "LDA": 4.0, "HSE06": 5.2, "methods_agree_on_the_sign": "yes"}, "the wurtzite phase's gap, in eV": {"r²SCAN+rVV10": -2.4, "r²SCAN": -2.39, "PBEsol": -2.0, "LDA": -2.35, "HSE06": -2.34, "methods_agree_on_the_sign": "yes"}, "the wurtzite phase's last filled and first empty levels, in eV": {"HSE06": [0.98, -1.36]}}, "phases": {"wurtzite": {"search": "PET-MAD relaxed 51 starts, of which 51 kept this phase, and r²SCAN+rVV10 refined 2.", "r²SCAN+rVV10": {"a_A": 3.209, "c_A": 4.998, "c_over_a": 1.558, "mean_u": 0.3898, "least_and_most_buckling_of_a_column_A": [0.32, 0.65], "volume_per_cation_site_A3": 22.28, "by_element": {"Al": {"coordination": 3.9, "bond_A": 1.898, "bader_charge_e": 2.5}, "Hf": {"coordination": 4.0, "bond_A": 2.04, "bader_charge_e": 2.33}, "Mg": {"coordination": 3.9, "bond_A": 2.056, "bader_charge_e": 1.7}, "N": {"coordination": 3.8, "bond_A": 1.925, "bader_charge_e": -2.37}}}, "r²SCAN": {"a_A": 3.212, "c_A": 5.011}, "PBEsol": {"a_A": 3.217, "c_A": 5.0}, "LDA": {"a_A": 3.193, "c_A": 4.953}, "gap_eV": {"r²SCAN+rVV10": 2.49, "r²SCAN": 2.51, "PBEsol": 2.11, "LDA": 2.07, "HSE06": 3.29}}, "layered hexagonal (held flat)": {"r²SCAN+rVV10": {"a_A": 3.379, "c_A": 4.253, "c_over_a": 1.259, "mean_u": 0.5, "least_and_most_buckling_of_a_column_A": [0.0, 0.0], "volume_per_cation_site_A3": 21.02, "by_element": {"Al": {"coordination": 4.5, "bond_A": 1.957, "bader_charge_e": 2.52}, "Hf": {"coordination": 4.8, "bond_A": 2.079, "bader_charge_e": 2.35}, "Mg": {"coordination": 4.9, "bond_A": 2.095, "bader_charge_e": 1.71}, "N": {"coordination": 4.5, "bond_A": 1.985, "bader_charge_e": -2.4}}}, "r²SCAN": {"a_A": 3.383, "c_A": 4.26}, "PBEsol": {"a_A": 3.39, "c_A": 4.251}, "LDA": {"a_A": 3.363, "c_A": 4.209}, "gap_eV": {"r²SCAN+rVV10": 2.2, "r²SCAN": 2.23, "PBEsol": 1.82, "LDA": 1.77, "HSE06": 2.98}, "last_filled_and_first_empty_levels'_shifts_from_the_wurtzite_phase_eV": {"HSE06": [0.45, 0.15]}}, "rock salt": {"search": "PET-MAD relaxed 51 starts, of which 51 kept this phase, and r²SCAN+rVV10 refined 2.", "r²SCAN+rVV10": {"a_A": 4.157, "volume_per_cation_site_A3": 17.96, "by_element": {"Al": {"coordination": 5.8, "bond_A": 2.047, "bader_charge_e": 2.53}, "Hf": {"coordination": 5.9, "bond_A": 2.138, "bader_charge_e": 2.4}, "Mg": {"coordination": 5.9, "bond_A": 2.138, "bader_charge_e": 1.71}, "N": {"coordination": 5.8, "bond_A": 2.068, "bader_charge_e": -2.41}}}, "r²SCAN": {"a_A": 4.163}, "PBEsol": {"a_A": 4.164}, "LDA": {"a_A": 4.129}, "gap_eV": {"r²SCAN+rVV10": 2.39, "r²SCAN": 2.42, "PBEsol": 1.89, "LDA": 1.83, "HSE06": 3.11}, "last_filled_and_first_empty_levels'_shifts_from_the_wurtzite_phase_eV": {"HSE06": [0.01, -0.16]}}, "zinc blende": {"search": "PET-MAD relaxed 51 starts, of which 51 kept this phase, and r²SCAN+rVV10 refined 2.", "r²SCAN+rVV10": {"a_A": 4.476, "volume_per_cation_site_A3": 22.42, "by_element": {"Al": {"coordination": 4.0, "bond_A": 1.902, "bader_charge_e": 2.49}, "Hf": {"coordination": 4.0, "bond_A": 2.031, "bader_charge_e": 2.29}, "Mg": {"coordination": 4.0, "bond_A": 2.056, "bader_charge_e": 1.69}, "N": {"coordination": 3.9, "bond_A": 1.929, "bader_charge_e": -2.36}}}, "r²SCAN": {"a_A": 4.482}, "PBEsol": {"a_A": 4.485}, "LDA": {"a_A": 4.448}, "gap_eV": {"r²SCAN+rVV10": 2.58, "r²SCAN": 2.61, "PBEsol": 2.12, "LDA": 2.13, "HSE06": 3.29}, "last_filled_and_first_empty_levels'_shifts_from_the_wurtzite_phase_eV": {"HSE06": [-0.34, -0.34]}}}, "r²SCAN+rVV10_structure_of_the_wurtzite_phase": {"cell_A": [[9.626, 0.0, 0.0], [0.0, 11.116, 0.0], [0.0, 0.0, 9.997]], "fractional_positions": {"Al": "0.9966 0.0044 0.9987; 0.1614 0.2494 0.0006; 0.0018 0.1616 0.2521; 0.1628 0.4092 0.2494; 0.9971 0.9994 0.5026; 0.1599 0.2477 0.5040; 0.9989 0.1678 0.7498; 0.1601 0.4123 0.7523; 0.9995 0.4982 0.9957; 0.0014 0.6722 0.2575; 0.1623 0.9260 0.2577; 0.9956 0.4996 0.5080; 0.1587 0.7576 0.5135; 0.9909 0.6639 0.7458; 0.1654 0.9247 0.7458; 0.3300 0.1682 0.2573; 0.5017 0.4054 0.2548; 0.5054 0.2444 0.5098; 0.3312 0.4935 0.0019; 0.5048 0.7549 0.9913; 0.5024 0.9290 0.2572; 0.5061 0.7580 0.5099; 0.4995 0.9161 0.7506; 0.8365 0.2440 0.9951; 0.6680 0.1578 0.2569; 0.6703 0.9965 0.5030; 0.8342 0.2444 0.5062; 0.6722 0.1620 0.7455; 0.8342 0.4140 0.7532; 0.6660 0.5022 0.9910; 0.8340 0.7536 0.9951; 0.8365 0.9242 0.2533; 0.6738 0.4997 0.5126; 0.8361 0.7542 0.5061; 0.6723 0.6699 0.7515; 0.8369 0.9180 0.7514", "Hf": "0.1570 0.7554 0.9782; 0.5028 0.2488 0.9898; 0.3294 0.6714 0.2350; 0.3301 0.4948 0.4954; 0.8367 0.4116 0.2433; 0.6699 0.6729 0.2457", "Mg": "0.3348 0.0017 0.9988; 0.3337 0.0000 0.4948; 0.3295 0.1623 0.7412; 0.5032 0.4163 0.7452; 0.3375 0.6678 0.7492; 0.6708 0.9932 0.9962", "N": "0.9998 0.0027 0.1914; 0.1604 0.2492 0.1934; 0.9969 0.1645 0.4412; 0.1474 0.4130 0.4372; 0.9973 0.0046 0.6911; 0.1498 0.2560 0.6893; 0.9993 0.1687 0.9420; 0.1634 0.4178 0.9463; 0.0110 0.5091 0.1891; 0.1523 0.7609 0.1897; 0.9989 0.6642 0.4475; 0.1490 0.9107 0.4426; 0.9969 0.4990 0.6965; 0.1512 0.7538 0.7064; 0.9825 0.6562 0.9369; 0.1542 0.9279 0.9361; 0.3312 0.0028 0.2144; 0.5045 0.2447 0.2008; 0.3320 0.1881 0.4445; 0.5180 0.4136 0.4446; 0.3334 0.9847 0.6964; 0.5145 0.2426 0.6944; 0.3218 0.1774 0.9489; 0.4993 0.4285 0.9521; 0.3335 0.4855 0.2040; 0.5014 0.7658 0.1868; 0.3313 0.6789 0.4457; 0.5164 0.9106 0.4414; 0.3178 0.4933 0.6907; 0.5153 0.7504 0.6936; 0.3402 0.6604 0.9738; 0.5001 0.9070 0.9359; 0.6702 0.9991 0.2035; 0.8337 0.2369 0.1897; 0.6710 0.1643 0.4458; 0.8338 0.4148 0.4477; 0.6724 0.9972 0.6931; 0.8353 0.2512 0.6940; 0.6817 0.1674 0.9336; 0.8332 0.4140 0.9528; 0.6567 0.4956 0.1871; 0.8466 0.7572 0.1901; 0.6708 0.6643 0.4486; 0.8355 0.9148 0.4436; 0.6829 0.5077 0.6981; 0.8341 0.7522 0.6933; 0.6701 0.6675 0.9508; 0.8493 0.9095 0.9389"}}, "run_times": ["one phase's search with PET-MAD, and its r²SCAN+rVV10 relaxations in our DFT code, 2 runs (96 atoms): 149 to 311 s each on 8 vCPUs (AMD EPYC).", "one phase's search with PET-MAD, and its r²SCAN+rVV10 relaxations in our DFT code, 4 runs (96 atoms): 171 to 260 s each on 4 vCPUs (AMD EPYC).", "one route's r²SCAN+rVV10 relaxations and elastic bands in our DFT code, with starts and steps from PET-MAD (96 atoms): 797 s on 8 vCPUs (AMD EPYC).", "r²SCAN+rVV10 single points in our DFT code, with a search for lower electronic states and Bader charges (96 atoms): 443 s on 16 vCPUs (AMD EPYC).", "the phases, bands and saddle relaxed again in r²SCAN, in our DFT code, with steps from PET-MAD (96 atoms): 615 s on 8 vCPUs (AMD EPYC).", "r²SCAN single points in our DFT code, with a search for lower electronic states (96 atoms): 313 s on 16 vCPUs (AMD EPYC).", "the phases, bands and saddle relaxed again in PBEsol, in our DFT code, with steps from PET-MAD (96 atoms): 658 s on 8 vCPUs (AMD EPYC).", "PBEsol single points in our DFT code, with a search for lower electronic states (96 atoms): 59 s on 16 vCPUs (AMD EPYC).", "the phases, bands and saddle relaxed again in LDA, in our DFT code, with steps from PET-MAD (96 atoms): 390 s on 8 vCPUs (AMD EPYC).", "LDA single points in our DFT code, with a search for lower electronic states (96 atoms): 28 s on 16 vCPUs (AMD EPYC).", "HSE06 single points in our DFT code, with a search for lower electronic states (96 atoms): 35 s on one H200."]}